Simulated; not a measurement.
{"formula": "NaNiGaF6", "space_group": "P4_2nm", "property": "relaxed structure and formation energy", "method": {"name": "r²SCAN+U (U = 2.4 eV on Ni)", "program": "dft", "known_error": "On oxides and halides with a U in our tests, it missed measured formation enthalpies by 0.03 eV per atom and volumes by 1% on average. Its competing phases and elements may have used any of our builds. Put on one zero, their energies agreed within 0.13 meV per atom in nine of ten, but about one magnetic run in fifty ended in another state."}, "notes": ["A learned potential took the relaxation's first steps, and DFT finished it. No distortion of lower symmetry was looked for, except any that an order of spins or orbitals brings, so the crystal may be unstable against one.", "The hull is built from a list of measured and predicted phases of these elements, in the same method. Most of those were relaxed by a learned potential and then loosely by DFT, which in a few left the potential's cell as it was.", "The energies of the metals with a U, and of O₂, F₂ and Cl₂, each have a shift that is fitted to measured formation enthalpies.", "In our tests on fluorides of Cr and Co, the method favoured the metal's higher valence by about 0.2 eV per metal atom, which bears on the energy above the hull.", "A label such as F1 counts that element's sites, in the structure's order.", "The formation energy is relative to bcc Na, Ni's fitted energy, α-Ga and F₂'s fitted energy.", "Our list of phases has no other structure of this formula, so none was compared.", "Its gap is called direct or indirect in the zone of the magnetic cell, which is twice as large as the crystal's primitive cell and folds its bands.", "In our tests on five chlorides and bromides, the gap in r²SCAN with a U was up to 1.5 eV too narrow. We have tested no fluoride, whose gap may be several eV too narrow.", "r²SCAN+U can choose the wrong magnetic order, or give one to a crystal that really has none."], "structure": {"cell": {"a": 4.758, "c": 9.274}, "sites": [["Na", "2a", 0, 0, 0], ["Ni", "2a", 0, 0, 0.3296], ["Ga", "2a", 0, 0, 0.6662], ["F", "4c", 0.1787, 0.1787, 0.5065], ["F", "4c", 0.2013, 0.2013, 0.8102], ["F", "4c", 0.2178, 0.2178, 0.1782]], "relaxed_in": "r²SCAN+U (U = 2.4 eV on Ni)", "before_relaxation": {"source": "a calculated one from the Alexandria database", "space_group": "P4_2nm", "cell": {"a": 4.826, "c": 9.422}, "sites": [["Na", "2a", 0, 0, 0], ["Ni", "2a", 0, 0, 0.3298], ["Ga", "2a", 0, 0, 0.666], ["F", "4c", 0.178, 0.178, 0.5059], ["F", "4c", 0.202, 0.202, 0.8101], ["F", "4c", 0.2174, 0.2174, 0.1794]]}}, "values": {"formation_energy_eV_per_atom": -2.751, "energy_above_hull_meV_per_atom": 14, "band_gap_eV": 5.36, "gap_is_direct": true, "least_direct_gap_eV": 5.36, "density_g_per_cm3": 4.2, "volume_Å3_per_atom": 11.66, "magnetic_order": "antiferromagnetic", "kind_of_order_is_decided_in_this_method": true, "net_moment_μB_per_formula_unit": 0.0, "dimensions_of_bonding": 3, "is_polar": true, "nearest_neighbours_Å": {"Ga–F": 1.9, "Ni–F": 2.02, "Na–F": 2.16}, "neighbours": {"Na": "6 F (2 at 2.16, 2 at 2.21 and 2 at 2.22 Å) [NaF₆ octahedron, angles 75 to 101°]", "Ni": "6 F (2 at 2.02 and 4 at 2.03 Å) [NiF₆ octahedron, angles 72 to 98°]", "Ga": "6 F (4 at 1.90 and 2 at 1.91 Å) [GaF₆ octahedron, angles 78 to 96°]", "F1": "1 Ga at 1.91 Å, 1 Ni at 2.03 Å and 1 Na at 2.16 Å", "F2": "1 Ga at 1.90 Å, 1 Ni at 2.02 Å and 1 Na at 2.22 Å", "F3": "1 Ga at 1.90 Å, 1 Ni at 2.03 Å and 1 Na at 2.21 Å"}, "shortest_distances_of_other_pairs_Å": {"Na–Ni": 3.06, "Na–Ga": 3.1, "Ni–Ga": 3.12}, "lowest_mixture_of_other_formulas": [{"formula": "NaGaF4", "space_group": "Pbcn", "share_of_atoms": 0.667, "formation_energy_eV_per_atom": -2.993, "structure_is_by_analogy": true}, {"formula": "NiF2", "space_group": "P4_2/mnm", "share_of_atoms": 0.333, "formation_energy_eV_per_atom": -2.309, "structure_is_from": "the Materials Project"}], "energy_above_that_mixture_meV_per_atom": 14}, "notes_on_the_results": {"notes": ["The lowest orders that were compared lie within 1 meV per magnetic atom of each other, so in this method the crystal would order only below about 10 K, if at all, unless other pairs of spins couple more strongly.", "Through its 6 F, Na shares edges with 1 Ni and 1 Ga, and corners with 4 Ni and 4 Ga. Through its 6 F, Ni shares edges with 1 Na and 1 Ga, and corners with 4 Na and 4 Ga. Through its 6 F, Ga shares edges with 1 Na and 1 Ni, and corners with 4 Na and 4 Ni.", "Occupations of the d shells' natural orbitals, out of 1 for each spin, with U = 2.4 eV on Ni: Ni, majority 1.00 × 5 and minority 1.00 × 3, 0.09 × 2."]}, "run_times": {"relaxation_and_ground_state": ["The learned potential PET-OMat, first guess at the structure, which DFT may not use (18 atoms): 7 s on 4 vCPUs (AMD EPYC).", "r²SCAN+U single point, 8 runs: from 15 s (18 atoms, 75 k-points, light settings) to 57 s (18 atoms, 192 k-points, spin-polarised) on 4 vCPUs, summing to 4.4 min.", "r²SCAN+U single point, 6 runs (spin-polarised): from 9 s (36 atoms, 32 k-points, light settings) to 61 s (36 atoms, 96 k-points) on 16 vCPUs (Intel Xeon), summing to 2.6 min.", "r²SCAN+U relaxation (18 atoms, 75 k-points, spin-polarised, 6 steps): 9 s on 16 vCPUs (AMD EPYC).", "r²SCAN+U single point with band energies, 2 runs (36 atoms, 96 k-points, spin-polarised): 78 s (bands at 30 k-points) and 2.6 min (bands at 76 k-points) on 16 vCPUs (Intel Xeon).", "Together these used 2.1 vCPU-hours."]}}